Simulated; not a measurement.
{"formula": "Mg3Ta2Al18", "space_group": "Fd-3m", "property": "surface energy and work function", "of": {"face": "(1 0 0)", "terminations": ["Mg (out of MgAl4), with 4 Al at 0.97 Å beneath it as cut", "2 Al, with 4 Al (out of MgAl4) at 0.76 Å and 2 Al at 1.53 Å beneath it as cut"]}, "method": {"name": "r²SCAN on a slab", "program": "dft", "known_error": "In our r²SCAN tests, work functions were 0.2 eV too low on average and up to 0.7 (37 faces of 16 crystals), and five elements' mean surface energies within 21% of measurement; compounds' are untested."}, "notes": ["The surface stress is rough: in our test on one face of a metal, it went from 0.8 to 1.9 N/m with the mesh and the thickness.", "The cut isn't flat, but goes round some atoms.", "The cut breaks 24.0 Al–Al (2.72 to 3.01 Å), 18.5 Mg–Al (3.13 to 3.22 Å), 5.5 Ta–Al (2.61 to 2.88 Å) and 1.8 Mg–Mg (3.19 Å) bonds per nm², for the two new faces together.", "The slab's two sides differ, so its energy and stress are their means, and any pair of numbers is in the order of the terminations.", "The slab is bare and stoichiometric. A learned potential (PET-OMat) chose its cut and starting positions, from which r²SCAN relaxed it, with its middle held. A reconstruction may have been missed, and no other thickness was tried.", "The values leave out spin–orbit coupling."], "values": {"mean_surface_energy_J_per_m2": 1.3, "work_function_eV": [4.2, 4.3], "mean_tensile_surface_stress_averaged_over_directions_N_per_m": 1.7, "outer_atoms_move_out_from_slab_middle_A": [{"Mg": -0.35}, {"Al": -0.17}]}, "structure": {"origin_choice": 2, "cell": {"a": 14.723}, "sites": [["Mg", "8a", 0.125, 0.125, 0.125], ["Mg", "16c", 0, 0, 0], ["Ta", "16d", 0.5, 0.5, 0.5], ["Al", "48f", 0.4828, 0.125, 0.125], ["Al", "96g", 0.0593, 0.0593, 0.3231]], "relaxed_in": "r²SCAN", "starting_structure": "a calculated one from the Materials Project", "slab": {"atoms": 92, "thickness_A": 14.7, "surface_cell": {"a": 10.41, "b": 10.41, "gamma": 90.0}}}, "ground_state": {"method": "r²SCAN", "program": "dft", "energy_above_hull_meV_per_atom": 0, "magnetic_order": "none"}, "notes_on_the_results": {"notes": ["Another cut of this face gives 1.3 J/m², as the mean of its two sides."]}, "run_times": {"this_property": ["The learned potential PET-OMat, first guess at the structure, which DFT may not use (46 atoms): 10 s on 4 vCPUs (AMD EPYC).", "The learned potential PET-OMat, screening and relaxations of candidate slabs, 4 runs: from 67 s (at most 112 atoms, 1 face) to 5.0 min (at most 200 atoms, 4 faces) on 16 vCPUs, summing to 9.5 min.", "r²SCAN relaxation in a fixed cell, 6 runs (92 atoms, cell with vacuum): from 53 s (16 k-points, 6 steps) to 1.8 min (12 k-points, 6 steps) on 16 vCPUs (AMD EPYC), summing to 8.0 min.", "r²SCAN single point, 9 runs: from 51 s (92 atoms, 36 k-points, cell with vacuum) to 1.8 min (46 atoms, 312 k-points) on 16 vCPUs (AMD EPYC), summing to 12 min.", "Together these used 7.9 vCPU-hours.", "These runs were for 6 cuts of its faces together."]}}